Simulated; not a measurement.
{"formula": "NaZnSbS3", "space_group": "P2_1/m", "property": "effective masses", "method": {"name": "r²SCAN+rVV10 without spin–orbit coupling or phonons, as the bare bands' conductivity masses, averaged over each edge's carriers at 300 K", "program": "The DFT code and BoltzTraP2 26.3.1", "known_error": "In our tests against HSE06 with spin–orbit coupling, r²SCAN's mean masses were 8% off for the electrons of 12 semiconductors and 13% off for the holes of nine, which were mostly too light."}, "notes": ["A carrier's mass is the harmonic mean over directions.", "The distance to the next band is the least at one k-point, among the states within 0.1 eV of the edge.", "Spin–orbit coupling on its heavy atoms can change the masses markedly.", "Coordinates of k are in the reciprocal axes of the conventional cell.", "The remaining notes are on the crystal's structure and ground state.", "The gap in r²SCAN+rVV10 is typically 20 to 30% too narrow, by our tests."], "structure": {"cell": {"a": 7.812, "b": 3.847, "c": 10.318, "beta": 98.09}, "sites": [["Na", "2e", 0.2537, 0.25, 0.2503], ["Zn", "2e", 0.6098, 0.25, 0.0888], ["Sb", "2e", 0.1487, 0.25, 0.6431], ["S", "2e", 0.5452, 0.25, 0.8582], ["S", "2e", 0.8396, 0.25, 0.5666], ["S", "2e", 0.8936, 0.25, 0.1874]], "relaxed_in": "r²SCAN+rVV10", "starting_structure": "a calculated one from the Alexandria database"}, "values": {"electron_mass_mₑ": 0.63, "electron_masses_by_direction_mₑ": {"at 21° from the normal to the bc plane": 0.42, "along b": 0.62, "at 13° from [10−1]": 1.3}, "electron_density_of_states_mass_mₑ": 0.65, "effective_density_of_conduction_states_at_300_K_per_cm3": 1.3e+19, "conduction_bottom_at": "zone-boundary point k = (0.5, 0, −0.5)", "distance_to_the_next_conduction_band_eV": 0.52, "hole_mass_mₑ": 1.3, "hole_masses_by_direction_mₑ": {"along b": 0.58, "normal to the ab plane": 2.2, "along a": 5.5}, "hole_density_of_states_mass_mₑ": 2.5, "effective_density_of_valence_states_at_300_K_per_cm3": 1e+20, "valence_top_at": "near k = (0, 0.14, 0.5)", "distance_to_the_next_valence_band_eV": 0.04}, "ground_state": {"method": "r²SCAN+rVV10", "program": "dft", "energy_above_hull_meV_per_atom": 97, "magnetic_order": "none"}, "run_times": {"this_property": ["r²SCAN+rVV10 single point with band energies, 5 runs (12 atoms, 30 k-points): from 8 s (bands at 52 k-points) to 24 s (bands at 320 k-points) on 16 vCPUs (Intel Xeon), summing to 72 s.", "r²SCAN+rVV10 single point with band energies, 2 runs (12 atoms, 30 k-points): 7 s (bands at 1 k-point) and 9 s (bands at 18 k-points) on 4 vCPUs (Intel Xeon).", "BoltzTraP2, band interpolation and Boltzmann transport (12 atoms, 3 bands, 569 irreducible k-points): 29 s on 4 vCPUs (AMD EPYC).", "Together these used 22 vCPU-minutes."]}}